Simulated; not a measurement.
{"fragment": "F", "formula": "F", "covered_by": "F*, 21 in the cell, or 16.9 a nm²", "face": "tetragonal WSi₂(112)", "about": "Part of a network of reactions for the thermal atomic layer deposition of WSi2 on itself. The slab was cut from the crystal at rev-vdW-DF2's lattice (a = 3.226, c = 7.858 Å), and is 8.4 Å thick, with its lowest 57% of atoms held and Si outermost. In rev-vdW-DF2 it had the lowest surface energy of 19 endings of 9 low-index faces that aren't polar, each in its smallest cell, at chemical potentials midway between those of the film's equilibria with its two neighbouring solids. In rev-vdW-DF2's tests of this slab with Cl, CO and an adatom, a finer k-mesh than the energies' moved an energy of adsorption by up to 0.005 eV (0.3%), a wider cell (where the site was the same) by 0.04 eV (2.4%), and more held layers by 0.09 eV (5.5%), where the percentages are of those energies' mean size. Its outer atoms shift off their symmetric places, in patterns that lie within 0.02 eV a cell of one another. The film is taken to be this form of the crystal, though it may grow in another, or be amorphous.", "method": "Plane-wave PAW DFT in our DFT code. rev-vdW-DF2 made the structures and vibrations, from starts that learned potentials proposed, and r²SCAN+rVV10, optB88-vdW and RPBE are single points on those structures. optB88-vdW is close kin to rev-vdW-DF2, so their agreement shows little. RPBE has no dispersion, so it binds large fragments too weakly, to the slab and to each other. A star marks what is adsorbed. Energies are electronic, with no zero-point energy unless they say so. PET-MAD ran with D3 dispersion. The slab is W24Si60, with its lowest 48 atoms held, in a cell of 1.24 nm² by 25 Å, with a dipole correction. Its k-mesh is 2×2 shifted for structures and 3×3 for energies, which are extrapolated from a Gaussian smearing of 0.2 eV. Each energy had a search for lower electronic states. rev-vdW-DF2's also tested for a magnet, and the other methods have spin only where it found one. In a bond or a structure the slab's atoms are marked (s) and the layer's (l), and z is from the slab's highest atom under the layer alone. Atoms count as bonded within 1.22 times the sum of their covalent radii plus 0.1 Å, and hollows of different stacking aren't told apart. Wavenumbers are with the slab held still, so by the reduced mass the stretch of a bond to one of its atoms is too low, by up to about half where that atom is much the lighter. The layer is held still too, so the stretch of a heavy atom's bond to one of its light atoms can be several times too low. The layer's copies are spectators, and whatever the equation names is added to them. Every structure has that same count, which stay whole on the slab but are arranged anew, and its energy is taken against the layer alone, as its own search arranged it, which needn't be the lowest way. What is added can squeeze the spectators into the rest of a small cell, which can cost more than on a wide face at this coverage. Only a metal atom that is added, bare or in a complex, may bond to spectators, and not if one of its ligands is their like. Any other bond to one counts as another species, and so as another step. Whether such a layer would form, or last at a process's temperature, isn't tested here.", "the_layer_alone_in_rev-vdW-DF2": {"copies_by_their_bonds": {"F to 1 Si": 13, "F to 1 Si and 1 W": 4, "F to 2 Si": 4}, "it_rebuilds_the_face": "It moves atoms of the slab by up to about 1.4 Å."}, "known_errors": ["Against 9 binding energies of H, O and small molecules on Ru, Rh and Ir, derived from measurements, the mean absolute error was 0.33 eV (29% of the mean size) in rev-vdW-DF2, 0.49 (43%) in r²SCAN+rVV10, 0.33 (29%) in optB88-vdW and 0.29 (25%) in RPBE. In rev-vdW-DF2, all of them were too strong. RPBE's error is mostly that of NH₃ and two alkanes, which it binds too weakly or not at all. In rev-vdW-DF2, 7 differences between them of over 0.2 eV (0.61 on average) were 25% off, and 100% had the right sign. So rev-vdW-DF2 missed our pass mark (0.2 eV and 25%, with differences under 50% off and 85% right in sign). Trends between faces are barely tested. No measured case had a halogen, a precursor or a large ligand, or was on Mo or a compound.", "That check is of clean faces. Among spectators only two values were checked, water's binding among O on Ru and CO's barrier to burning among O on Rh (with 0.44 of a layer, against the measured 0.5), and the mean absolute error was 0.18 eV (20% of the mean size) in rev-vdW-DF2, 0.33 (37%) in r²SCAN+rVV10, 0.18 (21%) in optB88-vdW and 0.27 (30%) in RPBE. These are too few for a pass.", "A lower arrangement may exist. A fragment that is no step's reactant has seldom had such a start.", "Of 161 random states and tops on covered faces, a search twice as long from another seed found one lower by over 0.1 eV for 29 (18%), by 1.12 eV at most, and only a higher one for 25. It found one for 1 of the 2 that had none.", "In 14 random cases with no spin in the narrower cells, VASP's r²SCAN+rVV10 gave the saddles' heights over their two ends within 0.008 eV of this program's on average (1.0% of their mean size), and 0.04 eV at worst."], "search": "The learned potential PET-MAD relaxed 124 starts, and then 96 changes to the lowest. Some were set aside, as one of the slab's atoms left its site (39 starts). Another learned potential relaxed the lowest again. DFT relaxed 5 of the proposed structures.", "reaction": "F(g) → F*", "its_energy_eV": {"covered": {"rev-vdW-DF2": -4.53, "r²SCAN+rVV10": -4.66, "optB88-vdW": -4.55, "RPBE": -3.78, "range": "0.88 eV, 20% of their mean size (0.13 eV without RPBE)", "signs": "agree"}, "clean": {"rev-vdW-DF2": -5.66, "r²SCAN+rVV10": -5.61, "optB88-vdW": -5.63, "RPBE": -5.26}}, "rise_from_the_clean_face_eV": {"rev-vdW-DF2": 1.13, "r²SCAN+rVV10": 0.95, "optB88-vdW": 1.08, "RPBE": 1.48, "range": "0.53 eV, 46% of their mean size (0.18 eV without RPBE)", "signs": "agree"}, "in_rev-vdW-DF2": {"bonded": "F to 1 Si", "bonded_on_the_clean_face": "F to 1 Si", "bonds_to_the_slab_Å": {"F1–Si(s)": [1.58]}, "bader_charge_e": -0.82, "work_function_eV": {"the_layer_alone": 6.9, "with_it": 6.75}, "to_the_nearest_spectators_Å": ["F1–F(l) 2.46", "F1–F(l) 2.56", "F1–F(l) 2.76"], "structure_Å": "F1 0.00 0.00 1.21; Si(s) 0.37 -0.03 -0.32; F(l) 1.26 1.37 -0.40; F(l) 1.87 -0.97 -0.24; F(l) -2.69 0.35 0.67"}, "notes_on_the_results": {"doubts": ["F*, with the layer, moves an atom of the slab by about 1.23 Å, so it doesn't simply lie on the face as that was cut."]}, "run_times": ["a search for a fragment's layers with the learned potential PET-MAD (113 atoms): 4,293 s on 16 vCPUs (AMD EPYC).", "anneals by molecular dynamics, and relaxations with a learned potential, and not DFT (105 atoms): 107 s on one shared H100.", "relaxations with a learned potential, and not DFT, 2 runs (105 to 106 atoms): 1 to 2 s each on one shared H100.", "rev-vdW-DF2 relaxation of a slab in our DFT code, 10 runs (105 to 106 atoms): 65 to 204 s each on 16 vCPUs (AMD EPYC, Intel Xeon).", "rev-vdW-DF2 single point on a slab in our DFT code, with a search for lower electronic states, 5 runs (105 to 106 atoms): 23 to 494 s each on 16 vCPUs (AMD EPYC, Intel Xeon).", "a search for a fragment's poses with the learned potential PET-MAD (85 atoms): 71 s on 16 vCPUs (AMD EPYC).", "a search for a fragment's poses among spectators with the learned potential PET-MAD (106 atoms): 1,000 s on 16 vCPUs (AMD EPYC).", "r²SCAN+rVV10 single point on a slab in our DFT code, with a search for lower electronic states, 3 runs (105 to 106 atoms): 122 to 181 s each on 16 vCPUs (AMD EPYC, Intel Xeon).", "optB88-vdW single point on a slab in our DFT code, with a search for lower electronic states, 3 runs (105 to 106 atoms): 36 to 51 s each on 16 vCPUs (AMD EPYC).", "RPBE single point on a slab in our DFT code, with a search for lower electronic states, 3 runs (105 to 106 atoms): 42 to 68 s each on 16 vCPUs (AMD EPYC, Intel Xeon).", "rev-vdW-DF2 force constants of an adsorbate by finite differences in our DFT code (106 atoms): 119 s on 16 vCPUs (Intel Xeon)."]}